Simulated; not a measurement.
{"formula": "Ca4SiP4", "space_group": "P4_2/nmc", "property": "electric field gradients and quadrupole couplings", "method": {"name": "r²SCAN", "program": "dft", "known_error": "In our tests on 74 crystals, 83 quadrupole couplings of various elements lay typically 10% from the measured ones, and within 25% four times in five, though small ones can be far off."}, "notes": ["The gradients are for atoms at rest. Vzz is the tensor's principal value of largest size. A coupling is the size of eQVzz/h, for the isotope's tabulated quadrupole moment Q (Stone, IAEA, INDC(NDS)-0833, 2021)."], "caution": "Some of these results are doubtful; see the notes after them.", "values": {"sites": {"Ca": {"Vzz_1e21_V_per_m2": 1.18, "asymmetry": 0.92, "Vzz_axis": "towards a neighbouring P", "isotope": "43Ca", "quadrupole_coupling_size_MHz": 1.17, "highest_NQR_line_MHz": 0.227}, "Si": {"Vzz_1e21_V_per_m2": 0.21, "asymmetry": 0.0}, "P": {"Vzz_1e21_V_per_m2": 6.29, "asymmetry": 0.52}}}, "structure": {"origin_choice": 2, "cell": {"a": 8.256, "c": 6.116}, "sites": [["Ca", "8g", 0.25, 0.0196, 0.5696], ["Si", "2a", 0.75, 0.25, 0.75], ["P", "8g", 0.25, 0.5224, 0.0435]], "relaxed_in": "r²SCAN", "starting_structure": "a calculated one from the Alexandria database"}, "ground_state": {"method": "r²SCAN", "program": "dft", "energy_above_hull_meV_per_atom": 29, "magnetic_order": "none"}, "notes_on_the_results": {"notes": ["Where the asymmetry is near 1, Vzz's sign and axis say little.", "The remaining notes are on the crystal's structure and ground state.", "The crystal lies 29 meV per atom above another structure of this formula, one from the Materials Project in space group P-43n.", "At its size, the gap in r²SCAN is typically 20 to 40% too narrow, by our tests, and can be under half the real one."]}, "run_times": {"this_property": ["r²SCAN single point with electric field gradients (18 atoms, 96 k-points): 10 s on 4 vCPUs (AMD EPYC)."]}}